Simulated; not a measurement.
{"formula": "Ba4N", "space_group": "P-1", "property": "Bader charges", "method": {"name": "r²SCAN+rVV10, with Bader's analysis of the density", "program": "our DFT code", "known_error": "In our tests on over 100 crystals, our DFT code's and VASP's mean charges of an element differed by 0.01 e in the median, and by about 0.3 e at most, in perchlorates, where our DFT code's match a calculation with all the electrons."}, "notes": ["Sites are numbered by element in the order of the structure's list, and are given only where an element's atoms differ by 0.05 e or more.", "A Bader charge is not an oxidation state: in a salt it's usually smaller, and in an alloy it also counts how the atoms share the space.", "Our own script averages the atoms' charges, and gives any maximum of the density on a bond between two like atoms of a non-metal or metalloid to those atoms.", "Electrons between the atoms, as in an electride, count as an atom's unless the density has a maximum there."], "caution": "The crystal's structure or ground state is in some doubt; see the notes after the results.", "structure": {"cell": {"a": 6.93, "b": 7.509, "c": 10.748, "alpha": 107.61, "beta": 92.43, "gamma": 113.06}, "sites": [["Ba", "2i", 0.1132, 0.2283, 0.2086], ["Ba", "2i", 0.133, 0.1911, 0.6522], ["Ba", "2i", 0.292, 0.6784, 0.5502], ["Ba", "2i", 0.3601, 0.7286, 0.0469], ["N", "2i", 0.0396, 0.2525, 0.4413]], "relaxed_in": "r²SCAN+rVV10", "starting_structure": "a calculated one from the Alexandria database"}, "values": {"mean_charges_e": {"Ba": 0.46, "N": -1.85}, "charges_of_unlike_sites_e": {"Ba1": 0.33, "Ba2": 0.87, "Ba3": 0.94, "Ba4": -0.29}, "mean_basin_volumes_Å3": {"Ba": 54.5, "N": 23.3}}, "ground_state": {"method": "r²SCAN+rVV10", "program": "our DFT code", "energy_above_hull_meV_per_atom": 45, "magnetic_order": "antiferromagnetic"}, "notes_on_the_results": {"notes": ["The remaining notes are on the crystal's structure and ground state.", "The crystal's relaxation began in space group C2/m with 10 atoms in the primitive cell, and didn't keep that symmetry.", "DFT often gives a metal weak moments that the real one lacks, so this one's may not be real.", "The pattern of the opposed spins is in doubt, since the order that was lowest in rougher runs seems to lack a change of structure by which the ground state gained."]}, "run_times": {"this_property": ["Our DFT code, r²SCAN+rVV10 single point with Bader charges (20 atoms, 112 k-points, spin-polarised): 8.2 min on 16 vCPUs (Intel Xeon)."]}}